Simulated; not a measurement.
{"formula": "Sr2CaWO6", "space_group": "P2_1/c", "property": "point defect", "of": {"defect": "Ca vacancy"}, "method": {"name": "r²SCAN supercell at one k-point, searched from several starting structures in PBEsol, corrected for its size, and set against HSE06's band edges", "program": "VASP 6.6.1, with our DFT code for the band edges and the permittivity, and pydefect 0.10.1 for the correction", "known_error": "This sort of defect wasn't checked systematically, but donors' levels deeper than 0.1 eV were 0.4 eV from measured ones on average, and anion vacancies' 0.6 eV, and localised holes were up to 0.8 eV too deep; formation energies were 0.5 eV off for Schottky and Frenkel pairs, nearly all in halides, and a like calculation of neutral oxygen vacancies was 0.8 eV off."}, "notes": ["Charges from +4 to −2 were calculated, in a supercell of 80 atoms whose images lie 11.5 Å apart. There, at one mean-value k-point, away from Γ, VASP relaxed 57 defect structures with PBEsol, and then, with r²SCAN, the best at each charge that the defect held. A relaxation stops, often at its first step in the second functional, once it is predicted to gain under 4 meV more in the first or 8 meV in the second, and that gain is counted. One that runs out of steps may have up to 50 meV left. The size correction (after Kumagai and Oba) uses a static permittivity of 19 to 21 by axis.", "Only the nearest neighbours are listed, so longer bonds may be left out. In such a compound of W, HSE06's gap may be too wide as well as too narrow, and the levels' depths err with it. The edges' error also passes into the formation energies of charged states, and of those with a shallow or localised carrier.", "The remaining notes are on the crystal's structure and ground state.", "In a wide-gap oxide of Ti, V, Nb, Ta, Mo or W, the gap in r²SCAN is typically 0 to 15% below the measured edge of absorption, by our tests."], "caution": "Some of these results are doubtful; see the notes after them.", "structure": {"cell": {"a": 5.759, "b": 5.876, "c": 10.026, "beta": 125.22}, "sites": [["Sr", "4e", 0.2391, 0.0426, 0.7485], ["Ca", "2a", 0, 0, 0], ["W", "2d", 0.5, 0, 0.5], ["O", "4e", 0.1918, 0.1874, 0.4602], ["O", "4e", 0.2691, 0.7325, 0.4524], ["O", "4e", 0.3557, 0.0271, 0.2733]], "relaxed_in": "r²SCAN", "starting_structure": "a measured one from the Crystallography Open Database"}, "values": {"host_band_gap_eV": 4.63, "stable_charges": null, "transition_levels": [{"charges": "+4/+1", "above_valence_band_eV": null, "below_conduction_band_eV": null}, {"charges": "+1/0", "above_valence_band_eV": null, "below_conduction_band_eV": null}, {"charges": "0/-1", "above_valence_band_eV": null, "below_conduction_band_eV": null}, {"charges": "-1/-2", "above_valence_band_eV": 1.38, "below_conduction_band_eV": 3.25, "kind": "hole localised at the defect"}], "formation_energy_with_fermi_level_at_valence_band_top_eV": {"+4": null, "+3": null, "+2": null, "+1": null, "0": null, "-1": 4.59, "-2": 5.97}, "formation_energy_with_fermi_level_in_mid_gap_eV": 1.34, "growth_for_these_energies": {"favours_the_defect": "most", "chemical_potentials_from_elements_at_0_K_eV": {"Ca": -5.72}, "in_equilibrium_with": ["O₂ gas at 1000 K and 1 bar", "solid Sr₂WO₅ from our own calculations"]}, "opposite_growth": {"chemical_potentials_from_elements_at_0_K_eV": {"Ca": -2.36}, "in_equilibrium_with": ["elemental W", "solid CaO from the Materials Project", "solid SrO from the Materials Project"], "adds_to_formation_energy_eV": 3.36}, "unpaired_electrons": {"+4": 0, "+1": 1, "0": 0, "-1": 1, "-2": 0}}, "ground_state": {"method": "r²SCAN", "program": "our DFT code", "energy_above_hull_meV_per_atom": 0, "magnetic_order": "none"}, "notes_on_the_results": {"notes": ["Aligned by the mean electrostatic potential, HSE06's valence-band top lies 0.75 eV below r²SCAN's, and its conduction-band bottom 0.39 eV above r²SCAN's, whose gap is 3.49 eV with the supercell's settings. These values leave out spin–orbit coupling, which narrows the ground state's gap by 0.04 eV. Unless it is said below, a deep level stays put while those edges move, so its depth changes by that edge's shift.", "At the level (−1/−2) the hole is localised on a single O (one with 3 Sr and 1 W neighbours). Its energy is taken from the orbital that it empties, in the distorted cell with that orbital filled, since r²SCAN would spread it out, and moves with the valence-band top from r²SCAN to HSE06.", "At a charge of −2, its 6 nearest O (at first 2.30 Å away) move about 0.1 Å outwards. At a charge of +1, with one unpaired electron and 89% of the atoms' spin on two O, one O atom nearby moves 1.7 Å, and then has 1 O at 1.36 Å. At a charge of +4, one O atom nearby moves 2.2 Å, into the empty site, and then has 2 O at 1.44 to 1.48 Å, while one other O atom moves 1.6 Å, and 4 atoms have between them formed 3 O–O bonds of 1.44 to 1.48 Å. At a charge of −1 the defect has the localised hole. 70% of its orbital is on one O, with 19% on another O nearby. The first O's bond to W, of 1.87 Å, lengthens by 0.18 Å, and its 3 bonds to Sr, of 2.45 to 2.77 Å, change by between −0.05 and +0.22 Å.", "At a charge of +2 it or the atoms near it can rearrange, but the best such structure that was found didn't come out stable: one O atom nearby moves 2.1 Å, into the empty site, and then has 2 O at 1.49 Å.", "At a charge of +4 at least one starting structure didn't settle, or rearranged the whole cell, and is left out. At a charge of 0 or above, the vacancy's holes can bond the anions around it in many ways. So further starting structures brought those anions together, or moved one towards the empty site. The most promising new structures, if any, were also relaxed in r²SCAN, and count where it finds them clearly lower. A still lower one isn't ruled out.", "Where this defect's charge is +4, +3, +2 or +1, an atom has left its site, or a carrier lies some way off, so the defect has no clear centre. The size correction's point charge is then put at whichever of several places, among the defect's parts, makes the correction largest. One point charge describes so extended a defect only roughly, so those energies and their levels are less sure.", "The closed shell at a charge of 0 came out unstable beside a stable open one, from whose structure it wasn't started. So a lower form or spin of it may have been missed, and its energy and levels aren't settled. By this method a hole also traps itself in the perfect crystal, by 0.88 eV, so no more than the rest of its depth binds it to the defect.", "These numbers aren't settled, and are only for information. The charges that came out stable are +4, +1, −1 and −2. With the Fermi level at the valence-band top, the formation energy came out at 3.75 eV at a charge of 0.", "O₂ is taken as no richer than at 1000 K and 1 bar, and all else is at 0 K. With the Fermi level near enough to the valence-band top, or less than 1.65 eV below the conduction-band bottom, its energy may be below zero, and if so it would form until it had pushed the Fermi level back.", "At one or more charges, the potentials at the distant atoms, on which the correction for the supercell's size is aligned, disagree among themselves. So that correction is unusually uncertain there, and the values that it's likeliest to spoil aren't given."]}, "run_times": {"this_property": ["Our DFT code, r²SCAN single point (20 atoms, 36 k-points): 10 s on 4 vCPUs (Intel Xeon).", "Our DFT code, HSE06 single point with band energies (20 atoms, 24 k-points, bands at 5 k-points): 2.0 min on 16 vCPUs (AMD EPYC).", "Our DFT code, r²SCAN single point with band energies (20 atoms, 64 k-points, bands at 4 k-points): 17 s on 4 vCPUs (AMD EPYC).", "Our DFT code, r²SCAN DFPT Γ-point phonons, permittivity and Born charges with their ground state (20 atoms, 36 k-points, further k-points of its own for the field's response): 57 s on 16 vCPUs (AMD EPYC).", "pydefect, finite-size charge corrections, 58 runs: 2 to 4 s each on 4 vCPUs, summing to 2.2 min.", "Its runs, timed or not, include those on the perfect crystal, and any on an element, but not those behind its hull of competing phases."]}}